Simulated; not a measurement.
{"formula": "La6As2TeS3", "space_group": "C2/m", "property": "band gap", "method": {"name": "HSE06, without phonons or spin–orbit coupling, but for the values that name the coupling", "program": "dft", "known_error": "In our tests HSE06 closed several narrow gaps, of up to 0.3 eV, and an optical one of 0.75 eV. A zero can also be false where the real crystal has a lower symmetry."}, "notes": ["The calculation keeps the crystal's symmetry, so it could miss a gap that needs orbitals or charges to order, or atoms to pair."], "structure": {"cell": {"a": 18.666, "b": 4.292, "c": 8.593, "beta": 102.82}, "sites": [["La", "4i", 0.1664, 0, 0.5843], ["La", "4i", 0.1747, 0, 0.0873], ["La", "4i", 0.4999, 0, 0.2725], ["As", "4i", 0.3333, 0, 0.6674], ["Te", "2a", 0, 0, 0], ["S", "2c", 0, 0, 0.5], ["S", "4i", 0.3354, 0, 0.1667]], "relaxed_in": "r²SCAN+rVV10", "starting_structure": "a calculated one from the Alexandria database"}, "values": {"band_gap_eV": 0.0, "band_gap_with_spin_orbit_eV": 0.0}, "ground_state": {"method": "r²SCAN+rVV10", "program": "dft", "energy_above_hull_meV_per_atom": 29, "band_gap_eV": 0.0, "band_gap_with_spin_orbit_eV": 0.0, "magnetic_order": "none"}, "notes_on_the_results": {"notes": ["When HSE06 is made self-consistent with spin–orbit coupling, there is still no gap."]}, "run_times": {"this_property": ["HSE06 single point with band energies (12 atoms, 64 k-points, bands at 12 k-points): 54 s on 16 vCPUs (AMD EPYC).", "r²SCAN+SOC single point with band energies (12 atoms, 96 k-points, with a search for the band edges over many further k-points): 61 s on 16 vCPUs (AMD EPYC).", "HSE06+SOC single point with band energies (12 atoms, 64 k-points, bands at 5 k-points): 4.4 min on 32 vCPUs (AMD EPYC).", "r²SCAN single point (12 atoms, 36 k-points): 15 s on 4 vCPUs (AMD EPYC).", "r²SCAN single point (12 atoms, 288 k-points): 18 s on 16 vCPUs (AMD EPYC).", "r²SCAN single point with band energies (12 atoms, 162 k-points, bands at 204 k-points): 26 s on 16 vCPUs (AMD EPYC).", "Together these used 3.1 vCPU-hours."]}}